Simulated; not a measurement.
{"molecule": "Ni(CO)3(thf)", "what": "The cross section and rate for the ionisation of tricarbonyl(tetrahydrofuran)nickel by electrons, with its polarisability, in the gas", "formula": "C7H8NiO4", "ligands": {"CO": "carbonyl", "thf": "tetrahydrofuran"}, "about": "Each species is calculated as one molecule in vacuum, in its lowest form found. Molecules are chosen to fill series, and some have never been made.", "series": ["The ions of M(CO)3(thf), in the gas", "The ions of Ni(CO)3L (L neutral), in the gas"], "method": {"structure": "The lowest form found of the neutral, a singlet, from starts that the learned potential OrbMol-v2 proposed. It was relaxed in ωB97X-D3(BJ), in PySCF.", "cross_section": "The binary-encounter-Bethe (BEB) model of Kim and Rudd (Phys. Rev. A 50, 3954), a formula with no fitted constant, on the binding and kinetic energies of Hartree–Fock orbitals from PySCF 2.15.1. Those are in def2-TZVP. The level with the largest share (55%) of the orbital that ωB97X-D3(BJ)'s ion lacks is moved to ωB97M-V's vertical ionisation energy, as is any that lies above that, and the others keep Hartree–Fock's energies, which are often too deep. The rates depend strongly on those levels, so they're rougher than the peak. It's the total over all the ions that a collision gives, but leaves out excitation followed by autoionisation. Orbitals of like energies are listed together. Atoms beyond Ne have that basis uncontracted, and SBKJC core potentials, after Huo and Kim (Chem. Phys. Lett. 319, 576). Ionisation from those cores is left out.", "on_G₀W₀'s_levels": "The same sum, on ωB97X-D3(BJ)'s orbitals in that basis, with their binding energies from PySCF's G₀W₀ (density-fitted, by analytic continuation), and with no level moved. Each estimates a band of the photoelectron spectrum, without spin–orbit coupling, though beyond about 20 eV a real band often breaks up into satellites. Levels that DFT puts deeper than 40 eV only keep DFT's energies, and are marked so. A level's make-up is Löwdin's, in the free atoms' orbitals.", "dipole_and_polarisability": "ωB97M-V without its VV10 term, in PySCF, with all electrons in x2c-TZVPPall and diffuse functions. The polarisability is the electronic part alone, from the dipole in small static fields."}, "checks_against_measurements": ["On 1 measured peak cross section of a transition metal's compound, BEB on Hartree–Fock's levels is off by 0.30 Å² (2.0%), but that is too few to judge. BEB on G₀W₀'s levels is off by 9.7%.", "The rates, and the cross sections away from the peak, aren't checked.", "On 23 measured first photoelectron bands of transition metals' compounds (mostly closed shells), G₀W₀ is off by a mean of 0.25 eV (2.6%) and at most 0.7 eV, which passes the limit of 5% that was set beforehand. Their deeper levels aren't checked.", "On 16 measured polarisabilities (of hydrides, halides, three metallocenes and OsO4), ωB97M-V is off by a mean of 0.31 Å³ (3.6%), which passes the limit of 6% that was set beforehand, as do its trends. It had no case like this one, so this counts as unchecked."], "doubts": ["Some of these results are doubtful; see the notes after them."], "vertical_ionisation_energy_eV": {"ωB97M-V": 7.26, "PBE0-D3(BJ)": 7.41, "r²SCAN-D4": 7.9, "B2GP-PLYP-D3(BJ)": 9.35}, "Hartree–Fock_orbitals_[binding_eV,kinetic_eV,electrons]": [[9.2, 159.2, 2], [9.4, 162.4, 2, "moved to the ionisation energy"], [10.1, 188.3, 2], [11.3, 204.0, 4], [12.5, 63.2, 2], [13.2, 30.4, 2], [13.6, 40.0, 2], [14.0, 36.4, 2], [14.5, 52.4, 2], [15.5, 37.3, 2], [16.4, 43.2, 2], [16.6, 67.4, 4], [17.0, 54.9, 12], [17.3, 37.9, 2], [17.9, 52.0, 2], [19.2, 33.7, 4], [21.5, 69.4, 6], [22.4, 38.1, 2], [22.9, 40.4, 2], [27.5, 39.8, 2], [29.2, 40.2, 2], [38.3, 65.8, 2], [40.6, 77.6, 6], [84.5, 125.6, 6], [130.4, 66.2, 2], [307.7, 436.1, 14], [561.3, 794.4, 8]], "BEB_cross_section_Å²": {"8 eV": 0.0555, "10 eV": 0.252, "12 eV": 0.594, "15 eV": 1.58, "20 eV": 4.82, "30 eV": 11.6, "50 eV": 18.4, "70 eV": 20.8, "100 eV": 21.5, "200 eV": 18.8, "500 eV": 12.1, "1000 eV": 7.61}, "its_peak": {"eV": 96, "Å²": 21.5}, "BEB_rate_coefficient_for_Maxwellian_electrons_m³_per_s": {"kT = 2 eV": {"value": 3.9e-16, "with_the_methods'_highest_and_lowest_ionisation_energies": [2.3e-16, 3.9e-16]}, "kT = 3 eV": {"value": 2.8e-15, "with_the_methods'_highest_and_lowest_ionisation_energies": [2.1e-15, 2.8e-15]}, "kT = 5 eV": {"value": 1.9e-14, "with_the_methods'_highest_and_lowest_ionisation_energies": [1.7e-14, 1.9e-14]}, "kT = 10 eV": {"value": 1.1e-13, "with_the_methods'_highest_and_lowest_ionisation_energies": [1.1e-13, 1.1e-13]}}, "on_G₀W₀'s_levels": {"G₀W₀_levels_[binding_eV,kinetic_eV,electrons,make-up]": [[7.5, 176.1, 6, "67% Ni 3d"], [8.3, 201.5, 4, "85% Ni 3d"], [11.0, 65.7, 2, "55% O 2p, 20% H 1s"], [12.6, 31.0, 2, "50% C 2p, 48% H 1s"], [12.7, 45.2, 2, "65% C 2p"], [13.1, 37.3, 2, "77% C 2p"], [13.2, 50.2, 2, "50% C 2p, 30% O 2p"], [14.3, 76.1, 2, "32% C 2s, 25% C 2p"], [14.4, 68.7, 2, "30% C 2p, 25% C 2s"], [14.7, 36.8, 2, "52% C 2p, 30% H 1s"], [15.1, 43.6, 2, "45% C 2p, 22% O 2p"], [15.5, 55.1, 12, "66% O 2p, 30% C 2p"], [15.7, 53.6, 2, "33% O 2p, 27% C 2p"], [16.2, 38.9, 2, "48% C 2p, 23% H 1s"], [17.5, 33.5, 4, "51% C 2p, 22% O 2p"], [18.5, 71.9, 4, "55% O 2p, 20% O 2s"], [18.8, 60.7, 2, "37% O 2p, 26% C 2s"], [20.2, 39.6, 2, "30% C 2p, 29% C 2s"], [20.6, 41.1, 2, "31% C 2s, 28% C 2p"], [24.3, 41.2, 2, "53% C 2s, 21% H 1s"], [25.4, 41.6, 2, "54% C 2s"], [32.6, 65.7, 2, "56% O 2s"], [34.4, 78.8, 6, "58% O 2s"], [73.0, 125.5, 6, "99% Ni 3p", "DFT's"], [113.9, 66.0, 2, "97% Ni 3s", "DFT's"], [281.5, 435.5, 14, "99% C 1s", "DFT's"], [524.7, 793.7, 8, "100% O 1s", "DFT's"]], "BEB_cross_section_Å²": {"8 eV": 0.0936, "10 eV": 0.668, "12 eV": 1.32, "15 eV": 2.87, "20 eV": 7.52, "30 eV": 15.4, "50 eV": 22.9, "70 eV": 25.3, "100 eV": 25.8, "200 eV": 22.2, "500 eV": 14.1, "1000 eV": 8.87}, "its_peak": {"eV": 91, "Å²": 25.9}, "BEB_rate_coefficient_for_Maxwellian_electrons_m³_per_s": {"kT = 2 eV": 8.1e-16, "kT = 3 eV": 5.1e-15, "kT = 5 eV": 3e-14, "kT = 10 eV": 1.6e-13}, "agreement": "Its first level, at 7.48 eV, is 3% above ωB97M-V's vertical ionisation energy without its spin–orbit shift. Its peak is 20% above that on Hartree–Fock's levels, and its rate at kT = 3 eV is 81% above theirs."}, "in_ωB97M-V": {"dipole_moment_D": 4.55, "mean_polarisability_Å³": 18.4}, "atoms_in_ωB97X-D3(BJ)_Å": "Ni 0.000 0.000 0.000; C -0.205 -0.847 -1.586; O -0.310 -1.323 -2.619; C -1.071 1.447 0.186; O -1.709 2.391 0.247; C 1.720 0.286 0.475; O 2.812 0.518 0.717; C -0.663 -3.412 2.726; C -1.099 -2.242 3.641; C -0.723 -0.992 2.839; O -0.728 -1.420 1.474; C -0.118 -2.714 1.472; H 0.102 -4.050 3.191; H -1.520 -4.052 2.474; H -0.599 -2.258 4.620; H -2.184 -2.272 3.821; H -1.432 -0.158 2.929; H 0.288 -0.628 3.100; H 0.980 -2.595 1.516; H -0.382 -3.204 0.525", "notes_on_the_results": {"doubts": ["The double hybrid lies 1.46 eV outside the other functionals' range for the vertical ionisation energy. Either side may be wrong, as where one determinant describes a species badly."]}, "run_times": ["ωB97X-D3(BJ) relaxations of a neutral species, with its vibrations, and its single points in four functionals and with spin–orbit coupling, and its ions at that structure, its Hartree–Fock orbitals and its dipole in small fields, in PySCF (20 atoms): 1,051 s on 16 vCPUs (AMD EPYC).", "ωB97X-D3(BJ) single points of a neutral and its cation, with the neutral's Hartree–Fock orbitals and G0W0 levels, in PySCF (20 atoms): 369 s on 16 vCPUs (AMD EPYC)."]}